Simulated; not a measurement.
{"formula": "BaCu2P4", "space_group": "Fddd", "property": "surface energy and work function", "of": {"face": "(0 1 0)", "termination": "2 P, with BaCu2 at 0.61 Å beneath it as cut"}, "method": {"name": "r²SCAN on a slab", "program": "dft", "known_error": "In our r²SCAN tests, work functions were 0.2 eV too low on average and up to 0.7 (37 faces of 16 crystals), and five elements' mean surface energies within 21% of measurement; compounds' are untested."}, "notes": ["The surface stress is rough: in our test on one face of a metal, it went from 0.8 to 1.9 N/m with the mesh and the thickness.", "The cut breaks 15.5 Ba–P (3.22 to 3.34 Å), 7.8 Cu–P (2.35 Å) and 3.9 Cu–Cu (2.89 Å) bonds per nm², besides 7.8 Ba–P (3.79 Å) contacts, for the two new faces together.", "The slab is bare and stoichiometric. A learned potential (PET-OMat) chose its cut and starting positions, from which r²SCAN relaxed it. A reconstruction may have been missed, and no other thickness was tried."], "structure": {"origin_choice": 2, "cell": {"a": 5.436, "b": 10.204, "c": 18.948}, "sites": [["Ba", "8a", 0.125, 0.125, 0.125], ["Cu", "16g", 0.125, 0.125, 0.5033], ["P", "32h", 0.0578, 0.3154, 0.5707]], "relaxed_in": "r²SCAN", "starting_structure": "a calculated one from the Materials Project", "slab": {"atoms": 42, "thickness_A": 15.3, "surface_cell": {"a": 5.44, "b": 9.86, "gamma": 74.0}}}, "values": {"surface_energy_J_per_m2": 0.76, "work_function_eV": 3.63, "tensile_surface_stress_averaged_over_directions_N_per_m": 0.5, "outer_atoms_move_out_from_slab_middle_A": {"P": 0.04}}, "ground_state": {"method": "r²SCAN", "program": "dft", "energy_above_hull_meV_per_atom": 0, "magnetic_order": "none"}, "run_times": {"this_property": ["The learned potential PET-OMat, first guess at the structure, which DFT may not use (14 atoms): 12 s on 4 vCPUs (AMD EPYC).", "The learned potential PET-OMat, screening and relaxations of candidate slabs, 3 runs (at most 112 atoms): from 67 s (1 face) to 5.6 min (12 faces) on 16 vCPUs (AMD EPYC), summing to 8.4 min.", "r²SCAN relaxation in a fixed cell, 4 runs (cell with vacuum): from 42 s (42 atoms, 28 k-points, 5 steps) to 95 s (56 atoms, 28 k-points, 6 steps) on 16 vCPUs (AMD EPYC), summing to 4.7 min.", "r²SCAN single point, 8 runs: from 27 s (14 atoms, 700 k-points) to 1.7 min (56 atoms, 36 k-points, cell with vacuum) on 16 vCPUs (AMD EPYC), summing to 8.5 min.", "Together these used 5.8 vCPU-hours.", "These runs were for 4 cuts of its faces together."]}}